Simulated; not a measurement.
{"material": "amorphous SiO₂/largely crystalline HfO₂ with an oxide layer of 75% W and 25% Lu", "family": "dipole layers between amorphous silica and largely crystalline hafnia", "design": {"dopant": "Lu", "codopant": "W", "share": 75}, "added_cations_1e14_per_cm2": {"Lu": 1.81, "W": 5.44}, "method": "Learned potentials made this structure. NEP89 quenched the two films, and PET-MAD relaxed them, and then, with every mass set to 25 u, melted the middle of the stack at 5000 K, held it at 3200 K for 4.5 ps, cooled it to 1400 K in 9 ps and then to 100 K, and relaxed it. r²SCAN at 500 eV (PAW, Γ point, dipole correction) then relaxed it for up to 12 steps, towards 0.12 eV/Å. Atoms tagged 0 stayed where the potentials put them, and those tagged 2 moved as one body. The undoped stacks' and crystalline oxides' values were calculated beforehand in the DFT code, with the same PAW files. A threshold shift is the vacuum step of a blank, which is the same stack with a layer of HfO₂, less this stack's.", "check_against_measurements": "This method missed its check: for six elements, differences between mean shifts were 0.32 V off, where 0.25 was allowed and predicting no change gives 0.44. That supports a large change's direction, and not its size. The other quantities are unchecked. No measured shift was compared for Lu. No measured shift was compared for W.", "limits": "There is no silicon channel, gate metal or fixed charge, and the layer was put at the interface by hand. The potentials have no explicit long-range electrostatics. PET-MAD's energies favour large dipoles more than r²SCAN's do, so it probably exaggerates differences between layers. The slab's free faces can set its gap. The melt's height is fixed by an assumed volume for each oxide, which the added thickness mostly repeats.", "note": "This is one small glass. Its step scatters from glass to glass by 0.6 to 1.2 V, depending on the layer, so only the mean of many is a prediction. A state's shares are as the DFT code divides it among the atoms, and another division would give other shares.", "zero_of_the_shifts": "The blank only adds HfO₂ to HfO₂, which should shift nothing, yet its vacuum step lies 0.26 ± 0.05 V from that of the stack with no layer, for an unknown cause. So the zero of these shifts is unsure by about that much, and those from the blank were mostly more negative than the measured ones. This layer's mean shift is negative from the blank and positive from the stack with no layer, so the calculation doesn't show which way it moves a threshold.", "threshold_shift_of_all_cells_V": {"mean": -0.038, "standard_error": 0.074, "cells": 126, "mean_from_the_stack_with_no_layer": 0.243}, "r2SCAN": {"vacuum_step_hafnia_less_silica_eV": -1.661, "slab_gap_eV": 3.275, "highest_filled_state_shares": {"Si": 0.03, "O": 0.92, "Hf": 0.01, "W": 0.0, "Lu": 0.03}, "lowest_empty_state_shares": {"Si": 0.0, "O": 0.41, "Hf": 0.07, "W": 0.52, "Lu": 0.0}, "threshold_shift_V": -0.204, "largest_force_left_eV_per_angstrom": 0.107, "dopants": {"Lu": {"effective_coordination_number": 5.52, "oxygen_bond_angstrom": 2.227, "share_of_its_oxygens_on_Si": 0.33, "share_of_its_oxygens_on_Hf": 0.33}, "W": {"effective_coordination_number": 4.15, "oxygen_bond_angstrom": 1.797, "share_of_its_oxygens_on_Si": 0.12, "share_of_its_oxygens_on_Hf": 0.5}}, "Si_O_Si_bridges": 44, "oxygens_on_one_Si": 8, "O_O_bonds": 0}, "structure_from_the_learned_potentials": {"cell_angstrom": [10.5, 10.5, 30.0], "elements": "Si O O O O Si O Si O O O O O O O O Si O O O O Si Si O Si Si Si Si O O O O O O O O O Si O O O Si Si O O O Si O Si Si Si Si O O Si O O O O O O O Si Si O O Si Si O Si O O O O O O O Hf O O O O O O Hf Hf Hf Hf Hf Hf Hf O O Hf Hf Hf Hf Hf Hf Hf Hf Hf Hf O O O O O Hf O O O Hf O O Hf O O O O O O O O O O O O O Hf O O Hf O O O O O Hf O O O O O O W O O O O O O O O W O W O O O O O W Lu O O O O W W O O Lu", "tags": "00000110011001011111111110001000100000011011111001110100100101001111111022111212111212111222212111111221221221112122111222122212221122221112211211111111111111111111111111111", "positions_angstrom": [[9.438, 1.567, 7.145], [3.667, 6.087, 7.304], [10.252, 8.343, 5.524], [7.912, 2.169, 7.298], [0.241, 3.894, 8.426], [2.123, 5.826, 10.957], [1.208, 2.923, 16.922], [0.986, 3.529, 7.052], [6.335, 0.138, 7.059], [6.198, 2.143, 9.016], [3.831, 6.566, 14.092], [3.45, 8.221, 8.827], [4.907, 9.695, 5.167], [0.204, 1.008, 11.056], [9.073, 8.654, 8.024], [7.16, 2.262, 14.195], [8.347, 5.556, 11.118], [6.074, 0.134, 13.125], [9.696, 4.687, 10.751], [5.058, 6.257, 11.765], [2.538, 7.057, 11.893], [4.846, 5.48, 10.353], [3.284, 2.015, 14.027], [1.709, 4.497, 11.786], [10.405, 5.145, 9.383], [6.342, 1.71, 7.414], [2.511, 9.424, 8.237], [1.383, 8.343, 5.728], [1.004, 6.231, 9.892], [2.467, 2.821, 7.175], [5.47, 8.047, 7.108], [5.261, 2.635, 6.598], [6.753, 2.227, 11.565], [9.355, 0.16, 6.364], [1.267, 4.969, 6.378], [10.402, 2.577, 6.289], [9.43, 6.233, 8.764], [3.481, 10.419, 5.579], [10.253, 1.352, 8.539], [1.767, 10.32, 9.327], [5.48, 6.403, 9.154], [2.72, 5.62, 6.058], [0.994, 3.969, 13.138], [7.273, 4.554, 10.339], [4.438, 8.731, 12.51], [1.998, 2.909, 13.822], [10.126, 1.331, 12.515], [7.583, 8.795, 5.779], [6.082, 9.27, 6.244], [4.59, 10.012, 13.487], [4.006, 7.18, 12.615], [9.279, 7.797, 9.393], [2.229, 6.995, 5.294], [10.056, 9.163, 10.061], [9.071, 9.065, 6.435], [2.196, 9.582, 5.009], [0.751, 5.289, 14.089], [1.453, 8.596, 7.334], [3.56, 4.339, 5.391], [4.969, 3.868, 10.493], [3.37, 10.364, 7.219], [3.295, 5.481, 9.945], [4.518, 7.212, 8.116], [3.714, 2.834, 6.078], [8.359, 7.183, 10.631], [4.509, 3.137, 13.693], [7.117, 1.301, 12.826], [6.385, 3.148, 10.29], [10.255, 2.917, 12.836], [0.214, 0.162, 9.68], [1.056, 9.936, 16.253], [3.457, 1.497, 5.148], [0.272, 9.808, 22.965], [3.776, 2.034, 23.173], [3.086, 7.775, 16.785], [5.557, 0.24, 17.127], [0.281, 3.312, 19.502], [7.275, 0.562, 24.553], [6.858, 8.192, 16.727], [7.271, 9.807, 22.966], [2.046, 3.686, 21.307], [5.934, 5.769, 20.983], [0.377, 0.745, 19.374], [5.523, 6.968, 24.984], [7.315, 7.291, 20.699], [3.774, 0.56, 24.552], [3.358, 3.122, 17.12], [1.988, 2.08, 19.706], [2.381, 6.503, 15.406], [2.023, 8.399, 23.449], [9.024, 3.152, 23.469], [9.022, 4.526, 24.938], [2.025, 1.712, 24.989], [9.255, 1.906, 19.747], [5.524, 8.398, 23.449], [6.978, 0.178, 20.981], [0.042, 4.753, 20.922], [7.166, 4.127, 20.76], [0.271, 9.749, 20.811], [3.933, 4.664, 20.845], [3.732, 9.782, 20.849], [7.273, 5.818, 24.563], [3.773, 5.819, 24.563], [5.795, 8.67, 21.313], [9.023, 6.967, 24.984], [5.522, 9.773, 24.916], [5.258, 6.002, 17.129], [2.021, 4.526, 24.938], [5.524, 3.15, 23.47], [0.744, 6.179, 19.675], [9.089, 3.3, 21.343], [3.428, 6.317, 19.9], [0.273, 5.818, 24.562], [2.942, 1.338, 18.139], [3.771, 4.558, 22.984], [0.274, 0.562, 24.552], [2.232, 0.644, 21.019], [1.953, 8.636, 21.349], [9.41, 3.869, 15.398], [0.272, 4.56, 22.982], [5.523, 4.526, 24.937], [7.274, 4.56, 22.983], [3.403, 1.674, 15.594], [0.274, 2.037, 23.173], [9.026, 9.771, 24.917], [2.022, 6.968, 24.982], [8.908, 2.326, 17.735], [3.774, 7.282, 23.167], [0.272, 7.281, 23.165], [9.024, 8.397, 23.449], [9.089, 0.518, 21.175], [5.106, 0.679, 20.884], [2.025, 3.15, 23.469], [9.024, 1.71, 24.991], [7.273, 7.281, 23.166], [7.275, 2.036, 23.174], [8.685, 5.696, 20.882], [9.466, 8.292, 14.701], [4.155, 7.293, 18.424], [5.526, 1.711, 24.991], [2.024, 9.773, 24.917], [8.306, 0.054, 16.349], [3.829, 9.192, 18.912], [3.769, 9.807, 22.964], [6.153, 7.446, 19.001], [5.918, 3.474, 14.782], [1.623, 8.235, 14.21], [8.301, 5.645, 12.7], [0.312, 8.656, 18.975], [3.473, 3.607, 19.125], [7.511, 9.956, 19.139], [9.876, 5.073, 17.846], [3.536, 0.747, 13.074], [5.407, 3.358, 21.387], [6.951, 6.258, 17.616], [0.495, 7.015, 16.647], [7.069, 9.866, 17.334], [4.316, 9.629, 14.985], [8.001, 5.944, 16.239], [0.388, 0.345, 13.61], [5.401, 3.337, 16.484], [7.179, 4.846, 18.739], [10.028, 3.521, 17.004], [3.366, 10.131, 16.793], [8.613, 0.783, 12.631], [2.853, 4.868, 16.336], [7.268, 2.095, 20.06], [8.569, 7.223, 18.628], [10.38, 7.054, 18.341], [0.393, 9.364, 14.727], [6.447, 5.048, 14.456], [8.97, 8.441, 21.309], [9.191, 6.024, 14.472]]}, "structure_after_r2SCAN": {"cell_angstrom": [10.5, 10.5, 30.0], "elements": "Si O O O O Si O Si O O O O O O O O Si O O O O Si Si O Si Si Si Si O O O O O O O O O Si O O O Si Si O O O Si O Si Si Si Si O O Si O O O O O O O Si Si O O Si Si O Si O O O O O O O Hf O O O O O O Hf Hf Hf Hf Hf Hf Hf O O Hf Hf Hf Hf Hf Hf Hf Hf Hf Hf O O O O O Hf O O O Hf O O Hf O O O O O O O O O O O O O Hf O O Hf O O O O O Hf O O O O O O W O O O O O O O O W O W O O O O O W Lu O O O O W W O O Lu", "tags": "00000110011001011111111110001000100000011011111001110100100101001111111022111212111212111222212111111221221221112122111222122212221122221112211211111111111111111111111111111", "positions_angstrom": [[9.438, 1.567, 7.145], [3.667, 6.087, 7.304], [10.252, 8.343, 5.524], [7.912, 2.169, 7.298], [0.241, 3.894, 8.426], [2.075, 5.789, 11.049], [1.255, 2.913, 17.084], [0.986, 3.529, 7.052], [6.335, 0.138, 7.059], [6.197, 2.133, 9.022], [3.824, 6.488, 14.177], [3.45, 8.221, 8.827], [4.907, 9.695, 5.167], [0.197, 0.982, 11.077], [9.073, 8.654, 8.024], [7.169, 2.242, 14.214], [8.293, 5.538, 11.144], [6.057, 0.103, 13.187], [9.568, 4.589, 10.703], [5.007, 6.193, 11.807], [2.507, 7.005, 12.0], [4.785, 5.458, 10.367], [3.274, 1.958, 14.143], [1.677, 4.448, 11.871], [10.359, 5.117, 9.408], [6.342, 1.71, 7.414], [2.511, 9.424, 8.237], [1.383, 8.343, 5.728], [0.908, 6.193, 10.042], [2.467, 2.821, 7.175], [5.47, 8.047, 7.108], [5.261, 2.635, 6.598], [6.62, 2.205, 11.606], [9.355, 0.16, 6.364], [1.267, 4.969, 6.378], [10.402, 2.577, 6.289], [9.43, 6.233, 8.764], [3.481, 10.419, 5.579], [10.253, 1.352, 8.539], [1.755, 10.31, 9.328], [5.433, 6.39, 9.182], [2.72, 5.62, 6.058], [0.985, 3.904, 13.227], [7.133, 4.572, 10.443], [4.43, 8.663, 12.628], [1.988, 2.846, 13.917], [10.098, 1.278, 12.535], [7.583, 8.795, 5.779], [6.082, 9.27, 6.244], [4.596, 9.953, 13.59], [3.984, 7.113, 12.7], [9.26, 7.787, 9.398], [2.229, 6.995, 5.294], [10.037, 9.151, 10.07], [9.071, 9.065, 6.435], [2.196, 9.582, 5.009], [0.733, 5.216, 14.186], [1.453, 8.596, 7.334], [3.56, 4.339, 5.391], [4.861, 3.831, 10.44], [3.37, 10.364, 7.219], [3.223, 5.502, 9.992], [4.518, 7.212, 8.116], [3.714, 2.834, 6.078], [8.324, 7.157, 10.622], [4.493, 3.08, 13.797], [7.07, 1.285, 12.844], [6.296, 3.128, 10.315], [10.25, 2.854, 12.903], [0.203, 0.153, 9.687], [1.047, 9.896, 16.312], [3.457, 1.497, 5.148], [0.305, 9.734, 23.121], [3.809, 1.961, 23.329], [3.122, 7.718, 16.906], [5.562, 0.166, 17.276], [0.298, 3.228, 19.644], [7.308, 0.488, 24.71], [6.886, 8.122, 16.893], [7.304, 9.734, 23.122], [2.075, 3.618, 21.449], [5.974, 5.694, 21.144], [0.413, 0.649, 19.537], [5.556, 6.895, 25.14], [7.336, 7.203, 20.847], [3.807, 0.487, 24.708], [3.416, 3.075, 17.244], [2.02, 2.011, 19.821], [2.41, 6.452, 15.532], [2.056, 8.326, 23.605], [9.057, 3.079, 23.625], [9.055, 4.453, 25.094], [2.058, 1.638, 25.145], [9.29, 1.819, 19.886], [5.556, 8.325, 23.605], [7.033, 0.093, 21.133], [0.076, 4.653, 21.07], [7.2, 4.048, 20.907], [0.284, 9.658, 20.96], [3.962, 4.581, 20.988], [3.78, 9.737, 21.002], [7.306, 5.745, 24.72], [3.806, 5.745, 24.719], [5.836, 8.591, 21.466], [9.056, 6.894, 25.14], [5.555, 9.699, 25.072], [5.276, 5.942, 17.269], [2.054, 4.453, 25.094], [5.557, 3.077, 23.626], [0.78, 6.065, 19.802], [9.124, 3.217, 21.498], [3.487, 6.244, 20.039], [0.306, 5.744, 24.718], [2.962, 1.279, 18.249], [3.804, 4.485, 23.14], [0.307, 0.488, 24.708], [2.314, 0.609, 21.147], [1.988, 8.588, 21.505], [9.418, 3.788, 15.523], [0.305, 4.486, 23.138], [5.556, 4.453, 25.094], [7.307, 4.487, 23.139], [3.389, 1.625, 15.712], [0.306, 1.963, 23.33], [9.059, 9.698, 25.073], [2.055, 6.894, 25.138], [8.95, 2.237, 17.875], [3.806, 7.209, 23.323], [0.305, 7.208, 23.322], [9.056, 8.324, 23.605], [9.131, 0.447, 21.34], [5.169, 0.608, 21.082], [2.058, 3.077, 23.625], [9.057, 1.637, 25.147], [7.306, 7.208, 23.322], [7.308, 1.963, 23.331], [8.72, 5.613, 21.027], [9.493, 8.188, 14.836], [4.183, 7.241, 18.567], [5.559, 1.638, 25.147], [2.057, 9.7, 25.073], [8.31, -0.001, 16.46], [3.86, 9.131, 19.067], [3.802, 9.733, 23.12], [6.172, 7.36, 19.158], [5.93, 3.442, 14.835], [1.647, 8.189, 14.304], [8.34, 5.639, 12.729], [0.334, 8.554, 19.13], [3.514, 3.542, 19.256], [7.558, 9.894, 19.267], [9.875, 4.984, 17.98], [3.513, 0.673, 13.211], [5.438, 3.288, 21.536], [6.97, 6.187, 17.759], [0.548, 6.91, 16.798], [7.092, 9.81, 17.466], [4.374, 9.579, 15.102], [7.986, 5.854, 16.358], [0.309, 0.26, 13.64], [5.443, 3.266, 16.544], [7.187, 4.766, 18.886], [10.05, 3.443, 17.128], [3.399, 10.069, 16.913], [8.562, 0.783, 12.577], [2.9, 4.812, 16.441], [7.312, 2.013, 20.218], [8.604, 7.126, 18.757], [10.414, 6.954, 18.482], [0.389, 9.299, 14.796], [6.442, 5.025, 14.506], [9.0, 8.373, 21.458], [9.165, 5.928, 14.561]]}, "run_times": ["melt and quench of 2 cells with the learned potential PET-MAD, 64 runs (173 atoms): 2,756 to 6,761 s each on 4 vCPUs (AMD EPYC, Intel Xeon).", "r²SCAN relaxation, 127 runs (173 atoms): 136 to 1,190 s each on 16 vCPUs (AMD EPYC, Intel Xeon).", "HSE06 single point, 4 runs (173 atoms): 491 to 932 s each on 16 vCPUs (AMD EPYC, Intel Xeon)."]}